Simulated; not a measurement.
{"material": "amorphous SiO₂/largely crystalline HfO₂ with an oxide layer of 75% Sn and 25% Sr", "family": "dipole layers between amorphous silica and largely crystalline hafnia", "design": {"dopant": "Sr", "codopant": "Sn", "share": 75}, "added_cations_1e14_per_cm2": {"Sn": 5.44, "Sr": 1.81}, "method": "Learned potentials made this structure. NEP89 quenched the two films, and PET-MAD relaxed them, and then, with every mass set to 25 u, melted the middle of the stack at 5000 K, held it at 3200 K for 4.5 ps, cooled it to 1400 K in 9 ps and then to 100 K, and relaxed it. r²SCAN at 500 eV (PAW, Γ point, dipole correction) then relaxed it for up to 12 steps, towards 0.12 eV/Å. Atoms tagged 0 stayed where the potentials put them, and those tagged 2 moved as one body. The undoped stacks' and crystalline oxides' values were calculated beforehand in the DFT code, with the same PAW files. A threshold shift is the vacuum step of a blank, which is the same stack with a layer of HfO₂, less this stack's.", "check_against_measurements": "This method missed its check: for six elements, differences between mean shifts were 0.32 V off, where 0.25 was allowed and predicting no change gives 0.44. That supports a large change's direction, and not its size. The other quantities are unchecked. No measured shift was compared for Sn. Measured with Sr alone, in other stacks: the most negative of five caps of unknown dose (Kirsch et al., Applied Physics Letters, 2008), whose shifts were 0.25 to 0.6 V in size (Sivasubramani et al., VLSI Symposium 2007).", "limits": "There is no silicon channel, gate metal or fixed charge, and the layer was put at the interface by hand. The potentials have no explicit long-range electrostatics. PET-MAD's energies favour large dipoles more than r²SCAN's do, so it probably exaggerates differences between layers. The slab's free faces can set its gap. The melt's height is fixed by an assumed volume for each oxide, which the added thickness mostly repeats.", "note": "This is one small glass. Its step scatters from glass to glass by 0.6 to 1.2 V, depending on the layer, so only the mean of many is a prediction. A state's shares are as the DFT code divides it among the atoms, and another division would give other shares.", "zero_of_the_shifts": "The blank only adds HfO₂ to HfO₂, which should shift nothing, yet its vacuum step lies 0.26 ± 0.05 V from that of the stack with no layer, for an unknown cause. So the zero of these shifts is unsure by about that much, and those from the blank were mostly more negative than the measured ones.", "threshold_shift_of_all_cells_V": {"mean": -0.288, "standard_error": 0.073, "cells": 123, "mean_from_the_stack_with_no_layer": -0.022}, "r2SCAN": {"vacuum_step_hafnia_less_silica_eV": -1.332, "slab_gap_eV": 2.498, "highest_filled_state_shares": {"O": 0.95, "Si": 0.0, "Hf": 0.05, "Sn": 0.0, "Sr": 0.0}, "lowest_empty_state_shares": {"O": 0.59, "Si": 0.03, "Hf": 0.02, "Sn": 0.37, "Sr": 0.01}, "threshold_shift_V": 0.23, "largest_force_left_eV_per_angstrom": 0.093, "dopants": {"Sn": {"effective_coordination_number": 4.71, "oxygen_bond_angstrom": 2.023, "share_of_its_oxygens_on_Si": 0.32, "share_of_its_oxygens_on_Hf": 0.6}, "Sr": {"effective_coordination_number": 5.08, "oxygen_bond_angstrom": 2.537, "share_of_its_oxygens_on_Si": 0.58, "share_of_its_oxygens_on_Hf": 0.42}}, "Si_O_Si_bridges": 39, "oxygens_on_one_Si": 18, "O_O_bonds": 0}, "structure_from_the_learned_potentials": {"cell_angstrom": [10.5, 10.5, 29.0], "elements": "O Si O Si O O Si Si O Si O Si O O O O Si O O O O Si Si O O O Si O O O O O Si O O O O Si O O O O Si O O Si Si Si O O O Si O O Si O O O O O O Si Si O O O O O Si Si Si Si O O O O O Hf O Hf O Hf O O O O Hf O O O Hf O O O Hf Hf O O O O O Hf O O O Hf O O O O O Hf Hf Hf Hf Hf Hf O O Hf O O O O Hf Hf O Hf O O Hf O Hf O O O O Hf Hf Hf O O O O O O Sn Sn O O Sn Sn O O O O O O Sr Sn O O O Sr O Sn", "tags": "1100011110000011101010000110011010101000100101000000110010011111111111001212111211112212122112111112212212221221121221222122121222221111221212111111111111111111111111", "positions_angstrom": [[5.443, 1.756, 16.357], [6.201, 0.342, 13.089], [5.775, 4.204, 5.39], [0.482, 7.724, 6.033], [7.397, 4.171, 7.4], [2.677, 3.595, 9.783], [5.594, 9.123, 10.766], [7.814, 4.834, 11.32], [6.668, 3.843, 11.917], [7.151, 4.893, 5.953], [1.87, 5.605, 8.269], [2.647, 4.184, 8.279], [4.549, 8.046, 6.291], [10.038, 4.964, 7.265], [6.972, 2.522, 9.515], [4.597, 5.162, 10.355], [5.746, 6.155, 9.772], [0.224, 9.252, 5.489], [8.012, 7.825, 9.681], [6.677, 8.81, 7.404], [4.834, 0.942, 13.534], [1.114, 0.074, 5.942], [10.056, 5.0, 5.634], [2.691, 8.866, 8.194], [0.391, 0.531, 7.31], [3.21, 3.86, 12.368], [3.84, 3.831, 10.885], [0.072, 7.45, 7.609], [1.223, 1.496, 5.16], [10.23, 6.067, 9.777], [10.079, 9.2, 10.915], [8.544, 4.627, 5.129], [2.708, 9.204, 9.799], [0.797, 4.043, 5.153], [4.755, 2.475, 10.868], [3.434, 2.932, 5.445], [6.575, 9.926, 9.732], [5.918, 7.465, 6.922], [4.088, 4.281, 7.544], [10.306, 6.548, 5.151], [6.104, 7.792, 14.801], [8.363, 1.619, 7.495], [0.286, 5.98, 8.289], [0.11, 1.088, 12.063], [2.669, 10.062, 5.995], [0.49, 8.927, 14.115], [9.507, 0.617, 8.117], [7.537, 9.067, 8.75], [5.611, 6.534, 8.215], [2.092, 7.518, 5.981], [8.942, 9.605, 8.222], [4.738, 3.371, 6.347], [7.004, 1.313, 11.97], [9.871, 1.08, 9.624], [7.131, 2.637, 7.884], [1.788, 3.089, 7.407], [3.162, 6.634, 13.104], [5.706, 2.26, 7.118], [6.842, 6.506, 5.985], [9.209, 0.562, 16.329], [4.128, 9.714, 10.396], [0.159, 0.171, 10.707], [6.369, 2.486, 11.026], [7.15, 5.363, 9.939], [5.532, 7.518, 10.623], [2.362, 7.844, 10.655], [8.229, 6.159, 12.145], [1.717, 10.436, 10.227], [3.938, 1.283, 16.86], [2.08, 7.457, 12.206], [1.808, 2.898, 5.769], [3.081, 8.616, 6.629], [8.4, 2.91, 14.281], [2.029, 9.015, 23.867], [1.245, 2.934, 18.873], [5.529, 9.013, 23.863], [5.055, 7.859, 19.443], [1.941, 4.051, 17.294], [2.372, 4.943, 15.366], [3.78, 2.615, 23.429], [3.66, 2.786, 17.534], [5.503, 3.869, 17.48], [5.521, 0.072, 20.225], [8.793, 8.408, 16.418], [3.782, 4.085, 22.038], [7.282, 4.084, 22.047], [10.163, 6.839, 16.584], [2.038, 6.572, 23.811], [2.007, 5.346, 20.249], [0.279, 4.088, 22.05], [7.279, 2.611, 23.433], [2.075, 0.127, 20.24], [7.625, 3.093, 16.832], [9.029, 6.571, 23.818], [3.743, 9.607, 19.612], [0.686, 1.001, 16.279], [10.276, 7.912, 18.373], [1.665, 8.851, 12.959], [3.969, 5.278, 17.844], [2.033, 3.763, 23.859], [7.283, 1.358, 21.847], [9.404, 7.347, 10.994], [3.788, 6.613, 21.853], [0.272, 1.362, 21.852], [7.829, 8.369, 19.11], [5.532, 5.202, 22.335], [0.277, 9.333, 22.053], [7.282, 6.611, 21.856], [7.237, 0.025, 14.375], [3.778, 9.333, 22.046], [9.027, 3.762, 23.867], [8.436, 4.141, 18.644], [3.753, 6.257, 19.644], [3.781, 7.864, 23.44], [0.413, 1.415, 19.732], [0.279, 7.866, 23.446], [9.029, 5.203, 22.343], [7.291, 0.311, 17.924], [5.531, 1.319, 23.799], [7.28, 7.863, 23.443], [3.778, 1.358, 21.847], [9.046, 0.069, 20.098], [7.282, 9.33, 22.048], [5.531, 6.569, 23.812], [9.026, 9.613, 18.12], [0.278, 2.615, 23.437], [9.283, 4.983, 17.003], [5.53, 10.447, 22.33], [0.282, 6.614, 21.861], [9.027, 9.014, 23.871], [2.028, 10.45, 22.336], [5.527, 3.761, 23.86], [6.866, 6.864, 19.723], [1.08, 5.833, 17.795], [9.052, 2.466, 19.512], [9.156, 5.56, 19.991], [2.028, 1.323, 23.804], [9.028, 10.45, 22.336], [7.196, 1.215, 19.726], [2.033, 5.204, 22.337], [6.888, 5.452, 18.246], [9.026, 1.32, 23.81], [2.448, 7.886, 19.55], [5.977, 4.739, 15.698], [6.077, 9.416, 12.28], [2.756, 1.021, 15.805], [9.612, 2.692, 12.696], [1.91, 4.965, 13.435], [9.502, 8.589, 13.466], [0.79, 3.34, 13.436], [7.914, 8.185, 14.594], [0.595, 6.669, 19.689], [3.931, 0.03, 17.888], [9.105, 3.828, 11.197], [5.436, 5.39, 20.312], [0.834, 7.829, 15.279], [8.828, 6.285, 14.909], [0.807, 6.402, 12.314], [4.288, 6.596, 15.42], [7.968, 4.557, 15.406], [0.419, 0.182, 18.11], [6.501, 2.974, 19.067], [0.692, 2.918, 16.259], [2.586, 1.247, 13.171], [0.655, 10.461, 14.567], [7.381, 1.212, 16.052]]}, "structure_after_r2SCAN": {"cell_angstrom": [10.5, 10.5, 29.0], "elements": "O Si O Si O O Si Si O Si O Si O O O O Si O O O O Si Si O O O Si O O O O O Si O O O O Si O O O O Si O O Si Si Si O O O Si O O Si O O O O O O Si Si O O O O O Si Si Si Si O O O O O Hf O Hf O Hf O O O O Hf O O O Hf O O O Hf Hf O O O O O Hf O O O Hf O O O O O Hf Hf Hf Hf Hf Hf O O Hf O O O O Hf Hf O Hf O O Hf O Hf O O O O Hf Hf Hf O O O O O O Sn Sn O O Sn Sn O O O O O O Sr Sn O O O Sr O Sn", "tags": "1100011110000011101010000110011010101000100101000000110010011111111111001212111211112212122112111112212212221221121221222122121222221111221212111111111111111111111111", "positions_angstrom": [[5.551, 1.936, 16.189], [6.265, 0.38, 13.027], [5.775, 4.204, 5.39], [0.482, 7.724, 6.033], [7.397, 4.171, 7.4], [2.674, 3.59, 9.78], [5.602, 9.136, 10.748], [7.808, 4.849, 11.303], [6.647, 3.877, 11.908], [7.151, 4.893, 5.953], [1.87, 5.605, 8.269], [2.647, 4.184, 8.279], [4.549, 8.046, 6.291], [10.038, 4.964, 7.265], [6.974, 2.551, 9.505], [4.588, 5.176, 10.333], [5.741, 6.173, 9.771], [0.224, 9.252, 5.489], [8.002, 7.838, 9.697], [6.677, 8.81, 7.404], [4.893, 0.972, 13.451], [1.114, 0.074, 5.942], [10.056, 5.0, 5.634], [2.691, 8.866, 8.194], [0.391, 0.531, 7.31], [3.222, 3.884, 12.348], [3.847, 3.843, 10.865], [0.072, 7.45, 7.609], [1.223, 1.496, 5.16], [10.209, 6.063, 9.77], [10.118, 9.201, 10.835], [8.544, 4.627, 5.129], [2.713, 9.235, 9.78], [0.797, 4.043, 5.153], [4.76, 2.484, 10.86], [3.434, 2.932, 5.445], [6.561, 9.943, 9.7], [5.918, 7.465, 6.922], [4.088, 4.281, 7.544], [10.306, 6.548, 5.151], [6.159, 7.97, 14.76], [8.363, 1.619, 7.495], [0.286, 5.98, 8.289], [0.099, 1.079, 12.04], [2.669, 10.062, 5.995], [0.547, 9.013, 14.0], [9.507, 0.617, 8.117], [7.537, 9.067, 8.75], [5.611, 6.534, 8.215], [2.092, 7.518, 5.981], [8.942, 9.605, 8.222], [4.738, 3.371, 6.347], [7.069, 1.356, 11.919], [9.872, 1.102, 9.613], [7.131, 2.637, 7.884], [1.788, 3.089, 7.407], [3.178, 6.66, 12.966], [5.706, 2.26, 7.118], [6.842, 6.506, 5.985], [9.314, 0.772, 16.17], [4.124, 9.723, 10.422], [0.175, 0.18, 10.673], [6.372, 2.523, 11.01], [7.143, 5.382, 9.931], [5.519, 7.532, 10.624], [2.338, 7.85, 10.562], [8.24, 6.16, 12.134], [1.738, 10.481, 10.204], [4.046, 1.463, 16.68], [2.082, 7.499, 12.119], [1.808, 2.898, 5.769], [3.081, 8.616, 6.629], [8.397, 2.981, 14.222], [2.129, 9.224, 23.696], [1.341, 3.105, 18.746], [5.629, 9.222, 23.692], [5.148, 8.054, 19.263], [2.033, 4.216, 17.187], [2.413, 5.069, 15.253], [3.88, 2.824, 23.258], [3.756, 2.956, 17.364], [5.595, 4.046, 17.35], [5.621, 0.272, 20.057], [8.906, 8.584, 16.277], [3.882, 4.294, 21.867], [7.381, 4.292, 21.876], [10.244, 6.98, 16.462], [2.138, 6.781, 23.641], [2.112, 5.546, 20.079], [0.378, 4.297, 21.88], [7.378, 2.82, 23.263], [2.181, 0.326, 20.071], [7.69, 3.281, 16.727], [9.128, 6.78, 23.648], [3.86, 9.814, 19.455], [0.799, 1.16, 16.145], [10.365, 8.105, 18.229], [1.712, 8.919, 12.836], [4.044, 5.453, 17.684], [2.132, 3.972, 23.688], [7.383, 1.567, 21.677], [9.425, 7.362, 10.996], [3.887, 6.822, 21.682], [0.371, 1.571, 21.682], [7.901, 8.571, 18.933], [5.632, 5.411, 22.164], [0.376, 9.542, 21.882], [7.382, 6.82, 21.686], [7.322, 0.114, 14.295], [3.878, 9.542, 21.876], [9.127, 3.971, 23.696], [8.528, 4.321, 18.518], [3.868, 6.456, 19.482], [3.88, 8.073, 23.269], [0.509, 1.578, 19.577], [0.379, 8.075, 23.276], [9.129, 5.412, 22.172], [7.393, 0.516, 17.754], [5.63, 1.528, 23.628], [7.379, 8.072, 23.272], [3.878, 1.567, 21.676], [9.143, 0.252, 19.931], [7.381, 9.539, 21.878], [5.63, 6.778, 23.642], [9.116, 9.802, 17.962], [0.377, 2.824, 23.266], [9.4, 5.107, 16.858], [5.63, 10.656, 22.159], [0.381, 6.823, 21.69], [9.127, 9.223, 23.7], [2.127, 10.659, 22.165], [5.626, 3.97, 23.689], [6.979, 7.05, 19.549], [1.16, 6.019, 17.664], [9.144, 2.649, 19.376], [9.208, 5.767, 19.839], [2.127, 1.532, 23.633], [9.127, 10.66, 22.166], [7.299, 1.407, 19.563], [2.132, 5.413, 22.166], [6.992, 5.645, 18.063], [9.125, 1.529, 23.639], [2.536, 8.09, 19.404], [6.044, 4.882, 15.542], [6.157, 9.448, 12.234], [2.862, 1.195, 15.628], [9.603, 2.684, 12.634], [1.908, 5.012, 13.356], [9.552, 8.694, 13.353], [0.766, 3.411, 13.319], [7.965, 8.344, 14.515], [0.738, 6.908, 19.535], [4.032, 0.224, 17.722], [9.076, 3.824, 11.154], [5.537, 5.583, 20.133], [0.916, 7.891, 15.125], [8.865, 6.44, 14.821], [0.794, 6.472, 12.267], [4.344, 6.703, 15.239], [8.034, 4.709, 15.302], [0.521, 0.348, 17.956], [6.597, 3.172, 18.939], [0.804, 3.074, 16.136], [2.654, 1.282, 13.043], [0.756, 10.527, 14.484], [7.495, 1.424, 15.889]]}, "run_times": ["melt and quench of 2 cells with the learned potential PET-MAD, 64 runs (166 atoms): 2,169 to 5,450 s each on 4 vCPUs (AMD EPYC, Intel Xeon).", "r²SCAN relaxation, 127 runs (166 atoms): 110 to 1,096 s each on 16 vCPUs (AMD EPYC, Intel Xeon).", "HSE06 single point, 4 runs (166 atoms): 696 to 1,161 s each on 16 vCPUs (Intel Xeon)."]}